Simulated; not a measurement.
{"formula": "Nb3PdC", "space_group": "Cmcm", "property": "relaxed structure and formation energy", "method": {"name": "r²SCAN", "program": "dft", "known_error": "On alloys and other crystals with few anions or none in our tests, it missed measured formation enthalpies by 0.05 eV per atom and volumes by 1.5% on average. Its competing phases and elements may have used any of our builds. Put on one zero, their energies agreed within 0.13 meV per atom in nine of ten, but about one magnetic run in fifty ended in another state."}, "notes": ["A learned potential took the relaxation's first steps, and DFT finished it. No distortion of lower symmetry was looked for, except any that an order of spins or orbitals brings, so the crystal may be unstable against one.", "The hull is built from a list of measured and predicted phases of these elements, in the same method. Most of those were relaxed by a learned potential and then loosely by DFT, which in a few left the potential's cell as it was.", "In our tests the cohesive energies of 22 transition metals missed by 0.4 eV per atom on average, and a compound carries its elements' errors in proportion.", "The states at the Fermi level are averaged over about 0.1 eV.", "A label such as Nb1 counts that element's sites, in the structure's order.", "Our list of phases has no other structure of this formula, so none was compared."], "values": {"formation_energy_eV_per_atom": -0.403, "energy_above_hull_meV_per_atom": 87, "cohesive_energy_eV_per_atom": 6.61, "band_gap_eV": 0.0, "states_at_fermi_level_per_eV_per_atom": 0.75, "unenhanced_sommerfeld_coefficient_mJ_per_K2_per_mol_of_atoms": 1.76, "density_g_per_cm3": 8.7, "volume_Å3_per_atom": 15.15, "magnetic_order": "none", "dimensions_of_bonding": 3, "is_polar": false, "nearest_neighbours_Å": {"Nb–C": 2.16, "Nb–Pd": 2.75}, "neighbours": {"Nb1": "2 C at 2.22 Å (157° apart), 3 Pd (2 at 2.75 and 1 at 3.26 Å) and 10 Nb (4 at 3.01, 2 at 3.16 and 4 at 3.18 Å)", "Nb2": "2 C at 2.16 Å (94° apart), 3 Pd (2 at 2.75 and 1 at 2.89 Å) and 10 Nb at 2.94 to 3.51 Å", "Pd": "9 Nb (6 at 2.75, 2 at 2.89 and 1 at 3.26 Å) and 2 Pd at 3.16 Å", "C": "6 Nb (4 at 2.16 and 2 at 2.22 Å) [CNb₆ octahedron, angles 86 to 94°]"}, "lowest_mixture_of_other_formulas": [{"formula": "Nb2C", "space_group": "Pnma", "share_of_atoms": 0.6, "formation_energy_eV_per_atom": -0.591, "structure_is_from": "the Materials Project"}, {"formula": "NbPd2", "space_group": "Immm", "share_of_atoms": 0.2, "formation_energy_eV_per_atom": -0.436, "structure_is_from": "the Materials Project"}, {"formula": "Nb2Pd", "space_group": "Fmmm", "share_of_atoms": 0.2, "formation_energy_eV_per_atom": -0.244, "structure_is_from": "the Materials Project"}], "energy_above_that_mixture_meV_per_atom": 87}, "structure": {"cell": {"a": 3.163, "b": 11.031, "c": 8.685}, "sites": [["Nb", "4c", 0, 0.0405, 0.25], ["Nb", "8f", 0, 0.372, 0.0477], ["Pd", "4c", 0, 0.7449, 0.25], ["C", "4a", 0, 0, 0]], "relaxed_in": "r²SCAN", "before_relaxation": {"source": "a calculated one from the Alexandria database", "space_group": "Cmcm", "cell": {"a": 3.163, "b": 11.162, "c": 8.749}, "sites": [["Nb", "4c", 0, 0.0383, 0.25], ["Nb", "8f", 0, 0.372, 0.0459], ["Pd", "4c", 0, 0.7446, 0.25], ["C", "4a", 0, 0, 0]]}}, "notes_on_the_results": {"notes": ["The formation energy is relative to bcc Nb, fcc Pd (ferromagnetic in r²SCAN, unlike the real metal; the moments lower that metal by about 10 meV per Pd atom) and graphite.", "No lower state came from starting with parallel or opposed spins."]}, "run_times": {"relaxation_and_ground_state": ["The learned potential PET-MAD, first guess at the structure, which DFT may not use (10 atoms): 17 s on 4 vCPUs (AMD EPYC).", "r²SCAN single point, 9 runs (10 atoms): from 5 s (240 k-points, light settings) to 22 s (240 k-points, spin-polarised, light settings) on 4 vCPUs (AMD EPYC), summing to 2.2 min.", "r²SCAN single point, 3 runs (spin-polarised, light settings): from 15 s (10 atoms, 240 k-points) to 16 s (20 atoms, 120 k-points) on 16 vCPUs, summing to 47 s.", "r²SCAN relaxation (10 atoms, 288 k-points, 6 steps): 12 s on 16 vCPUs (AMD EPYC).", "r²SCAN single point with band energies (10 atoms, 324 k-points, bands at 274 k-points): 13 s on 16 vCPUs (AMD EPYC).", "Together these used 29 vCPU-minutes."]}}